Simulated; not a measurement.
{"formula": "C10H9N3O4", "space_group": "P-1", "property": "orbital make-up of the electronic states", "method": {"name": "r²SCAN+rVV10, with Löwdin's projections of the states", "program": "our DFT code", "known_error": "In our tests on 61 crystals, our DFT code and VASP agreed within 0.05 eV on a centre and 1 point on a share nine times in ten, but another choice of orbitals often changes a share by 10 to 60% of itself, and typically moves a centre by 0.1 eV, or by 0.3 for an early metal's d and 0.7 for a metal's p."}, "notes": ["Our DFT code projects the states on free atoms' orbitals, made orthogonal by Löwdin's method, and our own script averages over energy, so counts and shares are approximate.", "A shell's centre is the mean energy of the middle 80% of its filled states, over all its element's atoms, and its marks are the means around their 10% and 90% points. Its count includes its share of the bonds, so a formally empty shell has one too.", "What a shell has below the lowest energy that is counted, as in the 2s bands of N, O and F, is left out, so its count can be short.", "Energies are from the valence-band top, and states are counted down to −12 eV. A shell may have gaps between its marks, so its centre is a mean and needn't be a level. Weight in a distant band can pull a mark far out, and the centre too.", "The shares of the highest filled and the lowest empty state are means over any states that are degenerate with them. Those within 0.3 eV can differ, since a flatter band nearby can outweigh that state.", "The rest of the states lies in shells that aren't named, such as most elements' outer s, or in no orbital, as between the atoms.", "The remaining notes are on the crystal's structure and ground state.", "In a crystal of molecules, the gap in r²SCAN+rVV10 was typically 35 to 45% narrower than by G₀W₀ in our tests."], "values": {"filled_shells": {"C 2p": {"electrons_per_atom": 2.7, "centre_eV": -4.74, "lower_mark_eV": -9.2, "upper_mark_eV": -0.9}, "H 1s": {"electrons_per_atom": 0.6, "centre_eV": -5.96, "lower_mark_eV": -9.8, "upper_mark_eV": -2.9}, "O 2p": {"electrons_per_atom": 4.5, "centre_eV": -3.28, "lower_mark_eV": -8.1, "upper_mark_eV": -0.3}, "N 2p": {"electrons_per_atom": 2.8, "centre_eV": -5.8, "lower_mark_eV": -9.3, "upper_mark_eV": -0.8}}, "shares_within_0.3_eV_of_the_valence_band_top_percent": {"O 2p": 65, "C 2p": 24, "N 2p": 10, "the rest": 1}, "shares_within_0.3_eV_of_the_conduction_band_bottom_percent": {"C 2p": 67, "N 2p": 26, "O 2p": 5, "the rest": 2}, "shares_of_the_highest_filled_state_percent": {"C 2p": 50, "O 2p": 24, "N 2p": 22, "H 1s": 1, "the rest": 2}, "shares_of_the_lowest_empty_state_percent": {"C 2p": 70, "N 2p": 23, "O 2p": 4, "the rest": 2}}, "structure": {"cell": {"a": 7.638, "b": 7.843, "c": 8.843, "alpha": 71.05, "beta": 89.16, "gamma": 73.31}, "sites": [["C", "2i", 0.0068, 0.2241, 0.4608], ["C", "2i", 0.0313, 0.1038, 0.7588], ["C", "2i", 0.054, 0.7579, 0.3946], ["C", "2i", 0.0758, 0.6388, 0.6834], ["C", "2i", 0.2012, 0.5961, 0.3975], ["C", "2i", 0.2723, 0.5616, 0.2582], ["C", "2i", 0.2776, 0.4581, 0.5485], ["C", "2i", 0.4107, 0.3994, 0.2712], ["C", "2i", 0.4179, 0.2919, 0.5604], ["C", "2i", 0.4823, 0.2631, 0.4222], ["H", "2i", 0.0469, 0.9151, 0.1366], ["H", "2i", 0.0347, 0.6486, 0.799], ["H", "2i", 0.1178, 0.1037, 0.4578], ["H", "2i", 0.2166, 0.6623, 0.1409], ["H", "2i", 0.2715, 0.387, 0.7953], ["H", "2i", 0.3974, 0.8631, 0.9343], ["H", "2i", 0.4112, 0.8654, 0.5721], ["H", "2i", 0.4646, 0.3753, 0.1635], ["H", "2i", 0.4718, 0.1882, 0.6772], ["O", "2i", 0.0942, 0.2755, 0.0078], ["O", "2i", 0.2615, 0.8963, 0.9252], ["O", "2i", 0.2967, 0.0793, 0.203], ["O", "2i", 0.3841, 0.2307, 0.9766], ["N", "2i", 0.2027, 0.0136, 0.7708], ["N", "2i", 0.2113, 0.4874, 0.685], ["N", "2i", 0.2557, 0.1931, 0.0651]], "relaxed_in": "r²SCAN+rVV10", "starting_structure": "a measured one from the Crystallography Open Database"}, "ground_state": {"method": "r²SCAN+rVV10", "program": "our DFT code", "energy_above_hull_meV_per_atom": 417, "magnetic_order": "none"}, "notes_on_the_results": {"notes": ["The remaining notes are on the crystal's structure and ground state.", "Its volume ends 7% smaller than in the measured structure from which it began. The calculation leaves out thermal and zero-point expansion."]}, "run_times": {"this_property": ["Our DFT code, r²SCAN+rVV10 single point with density of states (52 atoms, 48 k-points, 448-point k-mesh for the density of states): 3.1 min on 16 vCPUs (Intel Xeon)."]}}